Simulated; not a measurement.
{"formula": "C18H12CuS12", "space_group": "P-1", "property": "band gap", "method": {"name": "HSE06, without phonons or spin–orbit coupling", "program": "dft", "known_error": "In our tests on 44 magnetic insulators of 3d metals, HSE06 missed the measured gap, mostly an edge of absorption, by 0.7 eV on average, and was usually too wide."}, "notes": ["Whether the gap is direct is judged in the zone of the magnetic cell, which is twice as large as the crystal's primitive cell and folds its bands.", "The remaining notes are on the crystal's structure and ground state.", "Without a U, r²SCAN+rVV10 can turn an insulating salt or complex with moments into a metal.", "r²SCAN+rVV10 can give a metal moments that are too large, or that the real one lacks, and can choose the wrong order."], "structure": {"cell": {"a": 6.394, "b": 7.232, "c": 12.006, "alpha": 89.85, "beta": 96.87, "gamma": 103.83}, "sites": [["Cu", "1a", 0, 0, 0], ["C", "2i", 0.1039, 0.1145, 0.2529], ["C", "2i", 0.1051, 0.5824, 0.1819], ["C", "2i", 0.2317, 0.5413, 0.0855], ["C", "2i", 0.2792, 0.6315, 0.2789], ["C", "2i", 0.3057, 0.1119, 0.223], ["C", "2i", 0.3707, 0.2151, 0.4329], ["C", "2i", 0.462, 0.2745, 0.5403], ["C", "2i", 0.4757, 0.5766, 0.1321], ["C", "2i", 0.477, 0.6301, 0.2517], ["H", "2i", 0.0236, 0.5417, 0.8019], ["H", "2i", 0.0286, 0.7013, 0.1633], ["H", "2i", 0.1699, 0.3939, 0.0551], ["H", "2i", 0.2111, 0.6338, 0.0152], ["H", "2i", 0.4226, 0.3089, 0.9111], ["H", "2i", 0.4623, 0.5511, 0.8761], ["S", "2i", 0.095, 0.1758, 0.3913], ["S", "2i", 0.1298, 0.9397, 0.839], ["S", "2i", 0.2609, 0.6892, 0.4165], ["S", "2i", 0.3068, 0.3126, 0.6437], ["S", "2i", 0.3435, 0.0533, 0.0905], ["S", "2i", 0.4779, 0.8279, 0.6704]], "relaxed_in": "r²SCAN+rVV10", "starting_structure": "a measured one from the Crystallography Open Database"}, "values": {"band_gap_eV": 0.26, "gap_type": "indirect", "least_direct_gap_eV": 0.32, "sizes_of_the_largest_moments_within_atomic_spheres_μB": {"Cu": 0.47}}, "ground_state": {"method": "r²SCAN+rVV10", "program": "dft", "energy_above_hull_meV_per_atom": 199, "band_gap_eV": 0.0, "magnetic_order": "antiferromagnetic"}, "notes_on_the_results": {"notes": ["The remaining notes are on the crystal's structure and ground state.", "The ground state's Fermi level lies about 0.6 eV below a gap of about 1.2 eV, with 6 holes between them for every 86 atoms."]}, "run_times": {"this_property": ["HSE06 single point with band energies, 6 runs (86 atoms, 6 k-points, spin-polarised): from 2.2 min (bands at 8 k-points) to 6.0 min (bands at 13 k-points) on 32 vCPUs (Intel Xeon), summing to 23 min.", "PBEsol+U single point, 2 runs (86 atoms, 4 k-points, spin-polarised): 6 to 15 s each on 16 vCPUs.", "PBEsol+U search for the lowest filling of the orbitals (86 atoms, 4 k-points, spin-polarised, light settings): 18 s on 16 vCPUs (Intel Xeon).", "Together these used 12 vCPU-hours."]}}